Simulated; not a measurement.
{"formula": "LaPt2B", "space_group": "P6_222", "property": "Seebeck coefficient against doping and temperature", "of": {"carriers": "electrons"}, "method": {"name": "Boltzmann equation at a constant relaxation time, on r²SCAN's bands with spin–orbit coupling", "program": "The DFT code and BoltzTraP2 26.3.1", "known_error": "In our tests on six undoped semimetals at 300 K, it had the wrong sign in four, and missed the measured coefficients by 9 to 177 μV/K. In later tests with the DFT code on ScAs and WSi₂, whose bands overlap by over 1 eV, it had the right signs, and missed their small coefficients by up to 7 μV/K. Our only test on a doped crystal whose bands overlap by over 0.1 eV in r²SCAN was Cu₃SbSe₄, which is really a semiconductor, and there it missed measured coefficients by up to 340 μV/K."}, "notes": ["Each mass is that of one parabolic band with as many electrons and the same conductivity or Seebeck coefficient. Those are of the electrons alone, and count the undoped crystal's own among them.", "The values without an axis are for grains of all orientations side by side.", "While one sign of carrier conducts, the coefficient depends on how the relaxation time changes with energy, and not on its length. The second set of values has scattering in proportion to the density of states, which in doped crystals missed measurements by more, nearly always falling short, and sometimes had the wrong sign. Among undoped semimetals it had the measured sign in CoSi, NbP, NbAs, TaAs and ScAs, but on r²SCAN's bands not in Fe₂VAl.", "Doping only moves the Fermi level in the static crystal's bands, which is crude at 10²¹ per cm³. Phonon drag and polarons are left out, and whether the crystal can be so doped or so heated isn't calculated."], "caution": "Some of these results are doubtful; see the notes after them.", "values": {"net_doping_per_cm3": [1e+18, 1e+19, 1e+20, 1e+21], "seebeck_coefficient_microvolt_per_K": {"300 K": [0, 0, 0, -1], "600 K": [-1, -1, -2, -4], "900 K": [-3, -3, -4, -7]}, "seebeck_coefficient_with_scattering_by_density_of_states_microvolt_per_K": {"300 K": [4, 4, 4, -3], "600 K": [4, 4, 4, -1], "900 K": [4, 4, 4, 4]}, "seebeck_coefficient_by_axis_microvolt_per_K": {"a": {"300 K": [-8, -8, -8, -8], "600 K": [-17, -17, -17, -17], "900 K": [-23, -23, -23, -24]}, "c": {"300 K": [10, 10, 10, 9], "600 K": [17, 17, 17, 14], "900 K": [20, 20, 20, 17]}}, "conductivity_over_relaxation_time_1e18_per_ohm_m_s": {"300 K": [120, 120, 120, 120], "600 K": [120, 120, 120, 120], "900 K": [120, 120, 120, 130]}, "conductivity_over_relaxation_time_by_axis_1e18_per_ohm_m_s": {"a": {"300 K": [100, 100, 100, 110], "600 K": [100, 100, 100, 110], "900 K": [100, 100, 100, 110]}, "c": {"300 K": [170, 170, 170, 150], "600 K": [170, 170, 170, 160], "900 K": [170, 170, 170, 160]}}, "undoped_seebeck_coefficient_microvolt_per_K": {"300 K": 0, "600 K": -1, "900 K": -3}, "undoped_seebeck_coefficient_with_scattering_by_density_of_states_microvolt_per_K": {"300 K": 4, "600 K": 4, "900 K": 4}, "undoped_seebeck_coefficient_by_axis_microvolt_per_K": {"a": {"300 K": -8, "600 K": -17, "900 K": -23}, "c": {"300 K": 10, "600 K": 17, "900 K": 20}}, "undoped_conductivity_over_relaxation_time_1e18_per_ohm_m_s": {"300 K": 120, "600 K": 120, "900 K": 120}, "undoped_conductivity_over_relaxation_time_by_axis_1e18_per_ohm_m_s": {"a": {"300 K": 100, "600 K": 100, "900 K": 100}, "c": {"300 K": 170, "600 K": 170, "900 K": 170}}, "undoped_carriers_of_each_sign_per_cm3": {"300 K": 1.4e+21, "600 K": 1.5e+21, "900 K": 1.6e+21}, "fermi_level_above_the_conduction_band_bottom_eV": {"300 K": [0.52, 0.52, 0.53, 0.59], "600 K": [0.52, 0.52, 0.53, 0.59], "900 K": [0.52, 0.52, 0.53, 0.59]}, "conductivity_mass_in_electron_masses": {"300 K": [0.59, 0.59, 0.59, 0.64], "600 K": [0.61, 0.61, 0.62, 0.66], "900 K": [0.65, 0.65, 0.66, 0.71]}, "seebeck_mass_in_electron_masses": {"300 K": [1.2, 1.2, 1.2, 1.1], "600 K": [1.1, 1.1, 1.1, 1.1], "900 K": [1.1, 1.1, 1.1, 1.1]}, "highest_power_factor_over_relaxation_time_1e10_W_per_m_K2_s": {"300 K": 0.013, "600 K": 0.19, "900 K": 0.54}, "doping_at_that_power_factor_per_cm3": {"300 K": 1e+21, "600 K": 1e+21, "900 K": 1e+21}, "seebeck_coefficient_at_that_power_factor_microvolt_per_K": {"300 K": -1, "600 K": -4, "900 K": -7}, "overlap_of_these_bands_eV": 0.84}, "structure": {"cell": {"a": 5.553, "c": 7.978}, "sites": [["La", "3c", 0.5, 0, 0], ["Pt", "6i", 0.1544, 0.3088, 0], ["B", "3d", 0.5, 0, 0.5]], "relaxed_in": "r²SCAN", "starting_structure": "a measured one from the Crystallography Open Database"}, "ground_state": {"method": "r²SCAN", "program": "dft", "energy_above_hull_meV_per_atom": 0, "magnetic_order": "none"}, "notes_on_the_results": {"notes": ["The undoped crystal's own electrons and holes change the coefficient by 10 μV/K or more up to 10²¹ per cm³ at 300 K, up to 10²¹ at 600 K and up to 10²¹ at 900 K, and the second set's often at heavier doping and lower temperature too. Those values hang on the overlap, and on giving electrons and holes the same relaxation time. r²SCAN can close a real gap. HSE06 gives these bands no gap.", "The bands have an overlap of 0.84 eV, against an overlap of 0.76 eV without spin–orbit coupling. A narrow gap or an overlap can change much with the method, and these results with it. r²SCAN puts empty f bands too low and filled ones too high, so these results would be unreliable if the narrow f bands of La lay near a band edge, which this calculation doesn't tell.", "Within 0.3 eV of their bottom, the conduction bands have minima at a point near k = (0, 0, 0.06) (2 valleys, with one spin), at a point near k = (0.13, 0.13, 0.02) (6 valleys, with one spin, 0.17 eV higher) and at A (one valley, 0.23 eV higher). Here k is in the reciprocal axes of the conventional cell. Valleys with a barrier of under 15 meV between them count as one. Where the coupling parts the spins, a valley that is named for a point may lie beside it.", "BoltzTraP2 interpolated the bands from 646 k-points that symmetry leaves distinct, and misses further points in and around the overlap by about 3 meV.", "If the real crystal has a gap, even HSE06 may leave it too narrow or closed, since the structure was relaxed without one, which can move the bonds that set it.", "The undoped values hang on the overlap, and the coefficient above all on the assumption that electrons and holes have the same relaxation time. At 600 and 900 K the two sets disagree even in its sign, so the bands alone don't settle it.", "The highest power factor is sought among the dopings of 10¹⁷ to 10²¹ per cm³ that give the coefficient the carriers' own sign, and leave the Fermi level within 0.5 eV of the overlap. At 300, 600 and 900 K it is still rising at one of those limits. At 300, 600 and 900 K its coefficient is under 100 μV/K in size, so the carriers' own conduction of heat would leave a poor thermoelectric."]}, "run_times": {"this_property": ["r²SCAN+SOC single point with band energies, 6 runs (12 atoms, 384 k-points): from 48 s (bands at 24 k-points) to 1.9 min (bands at 151 k-points) on 16 vCPUs (AMD EPYC), summing to 9.2 min.", "BoltzTraP2, band interpolation and Boltzmann transport (12 atoms, 24 bands, 646 irreducible k-points): 31 s on 4 vCPUs (AMD EPYC).", "BoltzTraP2, band interpolation and search for valleys (12 atoms, 24 bands, 646 irreducible k-points): 23 s on 4 vCPUs (AMD EPYC).", "Together these used 2.5 vCPU-hours."]}}